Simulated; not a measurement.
{"formula": "Ba2Pd6GeTe", "space_group": "C2/m", "property": "optical response and colour of a metal", "method": {"name": "r²SCAN", "program": "dft", "known_error": "In our tests on 21 metals, its reflectance near 633 nm missed the measured one by 4 percentage points in the median, but by 19 to 28 in copper, TiN and AuAl₂, and in an earlier test by 38 in VN."}, "notes": ["The spectrum is that of independent particles, without local fields or spin–orbit coupling. The free electrons' damping isn't calculated, but taken as 0.1 eV. The transitions between bands are smeared by 0.1 eV, and their lifetimes, which would smooth peaks and dips, are left out.", "A reflectance is a flat surface's at normal incidence, and the colour is that of its mirror reflection in daylight. They and ε are means over polarisations. The film is free-standing and has that mean ε, and the sunlight is AM1.5G. The sphere is far smaller than the wavelength, and a value for a range is a mean over photon energy.", "The lowest plasmon is taken as the first energy at which ε₁ rises through zero with an ε₂ under 2, or under 5 if that zero is sharp. The strongest peak of energy loss can lie far higher. Over 8 eV ε₁ often grazes zero, so the plasmon can be many eV wide, and another zero could have counted. Its energy hasn't been tested against measurement."], "values": {"unscreened_plasma_energy_of_free_electrons_eV": 2.61, "least_unscreened_plasma_energy_over_polarisations_eV": 2.35, "polarisation_of_plasmon_and_onset": "in the direction in which the crystal conducts best", "lowest_plasmon_eV": 21.25, "interband_onset_eV": null, "reflectance_percent": {"450 nm": 48, "550 nm": 49, "633 nm": 47, "650 nm": 46}, "permittivity_at_633_nm": {"ε1": 4.8, "ε2": 17}, "interband_ε2": {"0.5 eV": 28, "0.75 eV": 27, "1 eV": 19, "1.25 eV": 16, "1.5 eV": 16, "2 eV": 17, "3 eV": 9.5, "5 eV": 4.7}, "colour_CIELAB": {"L*": 75, "a*": -1, "b*": 1, "C*": 2}, "sunlight_absorbed_by_an_opaque_piece_percent": 52, "daylight_through_a_10_nm_film_percent": 28, "width_of_hyperbolic_range_eV": 0.0, "absorption_of_a_small_sphere_in_water_um2_per_um3": {"400 to 700 nm": 19, "700 to 1350 nm": 6.9}, "mean_interband_ε2_from_800_to_2500_nm": 21}, "structure": {"cell": {"a": 12.29, "b": 5.73, "c": 8.476, "beta": 129.59}, "sites": [["Ba", "4i", 0.2505, 0, 0.7106], ["Pd", "4i", 0.2453, 0, 0.112], ["Pd", "8j", 0.0241, 0.2473, 0.7868], ["Ge", "2a", 0, 0, 0], ["Te", "2d", 0, 0.5, 0.5]], "relaxed_in": "r²SCAN", "starting_structure": "a calculated one from the Alexandria database"}, "ground_state": {"method": "r²SCAN", "program": "dft", "energy_above_hull_meV_per_atom": 114, "magnetic_order": "none"}, "notes_on_the_results": {"notes": ["The free electrons' plasma energy is 2.61 eV (2.9 along b, 2.6 nearly perpendicular to the ab plane and 2.3 at 7° from a). The plasmon is given for light polarised in the direction in which the crystal conducts best. That polarisation's ε₁ first rises through zero at 1.10 eV, but with an ε₂ of 12 that is too damped to count as a plasmon. The lowest zero that is sharp, or has little loss, is the plasmon at 21.25 eV.", "For light polarised in the direction in which the crystal conducts best, the ε₂ of the transitions between bands is already over 1 at 0.3 eV, the lowest energy that is looked at, so no onset is given. A clear window, in which it stays under 1 just above the plasmon, is looked for only where the plasmon lies under 5 eV.", "At 633 nm, by axis, ε is 2.2 + 23i at 12° from c, 4.7 + 13i along b and 7.4 + 15i at 51° from a. Depending on the polarisation, the reflectance runs from 42 to 55%, a contrast of 13 points.", "The absorption of a small sphere of it in water has no strong, clear peak between 0.5 and 5 eV, but rises to 65 μm² per μm³ by 5 eV. The sphere's plasmon needs ε₁ near −3.5 and a small ε₂.", "From 6.76 eV to 8 eV, the highest that is looked at, ε₁ is negative for one polarisation and positive for another, and that is the widest of several such stretches. But to count as hyperbolic it has to be larger in size than ε₂ in both, and no such range is 0.05 eV wide. Within that stretch it comes nearest at 7.69 eV, where ε is −0.65 + 3.4i along c and 0.77 + 3.9i along b."]}, "run_times": {"this_property": ["r²SCAN single point with independent-particle optics (10 atoms, 288 k-points, 144-point k-mesh for the optics, 185 bands, k·p interpolation between the k-points): 86 s on 16 vCPUs (Intel Xeon)."]}}